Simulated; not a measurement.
{"formula": "Tb5Pd2In4", "space_group": "Pbam", "property": "Bader charges", "method": {"name": "r²SCAN, with Bader's analysis of the density", "program": "our DFT code", "known_error": "In our tests on ten compounds of lanthanides with 4f in the core, our DFT code's charge on the lanthanide was 0.03 to 0.08 e higher than VASP's, and no other element's differed by more."}, "notes": ["Sites are numbered by element in the order of the structure's list, and are given only where an element's atoms differ by 0.05 e or more.", "A Bader charge is not an oxidation state: in a salt it's usually smaller, and in an alloy it also counts how the atoms share the space.", "Our own script averages the atoms' charges, and gives any maximum of the density on a bond between two like atoms of a non-metal or metalloid to those atoms.", "Electrons between the atoms, as in an electride, count as an atom's unless the density has a maximum there.", "The remaining notes are on the crystal's structure and ground state.", "Tb is calculated as trivalent, with its 4f electrons held in the core, so their moment and levels are left out. Its PAW file is pslibrary's, regenerated with an added f projector that was set by agreement with VASP."], "caution": "The crystal's structure or ground state is in some doubt; see the notes after the results.", "structure": {"cell": {"a": 8.049, "b": 18.241, "c": 3.653}, "sites": [["Tb", "2a", 0, 0, 0], ["Tb", "4g", 0.1178, 0.4171, 0], ["Tb", "4g", 0.2434, 0.22, 0], ["Pd", "4h", 0.0265, 0.3045, 0.5], ["In", "4h", 0.0753, 0.8501, 0.5], ["In", "4h", 0.2096, 0.5692, 0.5]], "relaxed_in": "r²SCAN", "starting_structure": "a calculated one from the Materials Project"}, "values": {"mean_charges_e": {"Tb": 1.39, "Pd": -1.5, "In": -0.99}, "charges_of_unlike_sites_e": {"Tb1": 1.23, "Tb2": 1.34, "Tb3": 1.52, "In1": -0.87, "In2": -1.11}, "mean_basin_volumes_Å3": {"Tb": 19.0, "Pd": 25.0, "In": 30.8}}, "ground_state": {"method": "r²SCAN", "program": "our DFT code", "energy_above_hull_meV_per_atom": 0, "magnetic_order_without_4f_moments": "ferromagnetic", "kind_of_order_is_decided_in_this_method": false}, "notes_on_the_results": {"notes": ["The remaining notes are on the crystal's structure and ground state.", "The magnetic order is undecided, since the lowest states are too close to rank with confidence. DFT often gives a metal weak moments, outside its 4f shells, that the real one lacks, so this one's may not be real. In the real crystal, ordered 4f spins can induce such weak moments, and set their order."]}, "run_times": {"this_property": ["Our DFT code, r²SCAN single point with Bader charges (22 atoms, 180 k-points, spin-polarised): 2.0 min on 16 vCPUs (AMD EPYC)."]}}